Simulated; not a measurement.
{"formula": "CsAmTe2", "space_group": "R-3m", "property": "band gap", "method": {"name": "HSE06, without phonons or spin–orbit coupling", "program": "our DFT code", "known_error": "We have no test on such magnets, and in our tests on four magnetic dioxides of actinides HSE06 missed the measured gap by 0.3 eV on average."}, "notes": ["The least direct gap is taken within one spin.", "With americium this gap may depend on the code: in our one test, of its diiodide, VASP's was 0.4 eV narrower than our DFT code's.", "HSE06's band edges were sought on its k-mesh, at points where the ground state's bands lie at or near their edges, and where its own levels pointed to a narrower gap. So a place that symmetry doesn't fix is usually taken from those bands, and is only rough.", "HSE06 with spin–orbit coupling isn't set up here for magnets.", "Spin–orbit coupling, which is left out, splits a partly filled f shell, and may change this gap markedly.", "Coordinates of k are in the reciprocal axes of the conventional cell.", "The remaining notes are on the crystal's structure and ground state.", "Nearly all the compounds of Am from which the hull is built are copies of like elements' compounds, so a missing competing phase is likelier than usual.", "A partly filled 5f shell has several states in r²SCAN, and a calculation can end in one that is up to 0.1 eV per atom above the lowest, with another gap and another ranking of the magnetic orders. In our tests, r²SCAN's volumes for metals with moments on americium ran from 4 to 15% too large. In our tests against measurement, r²SCAN bound trivalent americium too weakly, by about 0.8 eV for each Am atom, and tetravalent by 0.4. So it can make americium divalent where it really isn't.", "The ground state's moments on americium are the spins alone, without the orbital moments that spin–orbit coupling brings. In trivalent americium, the usual kind, the orbital moment cancels the spin, so americium may really have no moment.", "DFT can miss strong correlation in the 5f bands of americium, so the real states at the Fermi level may be quite different.", "r²SCAN+rVV10 can give a metal moments that are too large, or that the real one lacks, and can choose the wrong order."], "caution": "The crystal's structure or ground state is in some doubt; see the notes after the results.", "structure": {"cell": {"a": 4.645, "c": 26.256}, "sites": [["Cs", "3a", 0, 0, 0], ["Am", "3b", 0, 0, 0.5], ["Te", "6c", 0, 0, 0.2303]], "relaxed_in": "r²SCAN+rVV10", "starting_structure": "a guess, made by putting other elements into another crystal's structure, with its cell estimated from like compounds, by learned potentials and a fit to DFT's volumes"}, "values": {"band_gap_eV": 0.38, "gap_type": "indirect", "valence_top_at": "Γ", "conduction_bottom_at": "near k = (0.29, 0.36, 1)", "least_direct_gap_eV": 0.99, "least_direct_gap_at": "zone-boundary point k = (0, 0, 1.5)", "band_gap_with_spin_orbit_eV": null}, "ground_state": {"method": "r²SCAN+rVV10", "program": "our DFT code", "energy_above_hull_meV_per_atom": 12, "band_gap_eV": 0.0, "band_gap_with_spin_orbit_eV": 0.0, "magnetic_order": "ferromagnetic", "kind_of_order_is_decided_in_this_method": false}, "notes_on_the_results": {"notes": ["Both edges belong to the majority spin.", "The remaining notes are on the crystal's structure and ground state.", "The magnetic order is undecided, since the lowest states are too close to rank with confidence."]}, "run_times": {"this_property": ["Our DFT code, HSE06 single point with band energies, 3 runs (4 atoms, 100 k-points, spin-polarised): from 3.0 min to 4.2 min (both of those: bands at 8 k-points) on 16 vCPUs (Intel Xeon), summing to 11 min.", "Our DFT code, PBEsol+U single point, 2 runs (4 atoms, 25 k-points, spin-polarised): 5 to 11 s each on 4 vCPUs (Intel Xeon).", "Our DFT code, PBEsol+U search for the lowest filling of the orbitals (4 atoms, 25 k-points, spin-polarised, light settings): 86 s on 4 vCPUs (Intel Xeon).", "Together these used 3.0 vCPU-hours."]}}